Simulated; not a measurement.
{"formula": "La2ZnCoO6", "space_group": "R-3", "property": "magnetic ground state among collinear orders", "method": {"name": "r²SCAN+U (U = 2.3 eV on Co)", "program": "dft", "known_error": "On oxides and halides with a U in our tests, it told rightly whether a magnet has a net moment or is an antiferromagnet in 158 of 184, missed measured ordered moments by 0.3 μB on average, and gave an order to 10 of 11 that really have none. Its competing phases and elements may have used one too. Put on one zero, their energies agreed within 0.13 meV per atom in nine of ten, but about one magnetic run in fifty ended in another state."}, "notes": ["The moments are spins alone, and a site's is that within a sphere whose radius is about 0.4 of its atom's shortest bond.", "In our tests on oxides, the gap in r²SCAN with a U missed measured ones by 0.5 eV on average, and was about as often too wide as too narrow."], "caution": "Some of these results are doubtful; see the notes after them.", "structure": {"cell": {"a": 5.52, "c": 13.184}, "sites": [["La", "6c", 0, 0, 0.2507], ["Zn", "3a", 0, 0, 0], ["Co", "3b", 0, 0, 0.5], ["O", "18f", 0.0161, 0.449, 0.2478]], "relaxed_in": "r²SCAN+U (U = 2.3 eV on Co)", "starting_structure": "a calculated one from the Open Quantum Materials Database"}, "values": {"magnetic_order": "antiferromagnetic", "kind_of_order_is_decided_in_this_method": true, "net_moment_μB_per_formula_unit": 0.0, "site_moments_μB": {"Co": [1.07, -1.07]}, "list_of_orders": [{"order": "the ground state's order (spins opposed in all of the Co–Co pairs at 5.43 Å)", "energy_meV_per_magnetic_atom": -3.2}, {"order": "spins opposed in 2/3 of the Co–Co pairs at 5.43 Å", "energy_meV_per_magnetic_atom": -2.6}, {"order": "spins opposed in 1/3 of the Co–Co pairs at 5.43 Å", "energy_meV_per_magnetic_atom": -2.5}, {"order": "parallel spins", "energy_meV_per_magnetic_atom": 0}]}, "ground_state": {"method": "r²SCAN+U", "program": "dft", "energy_above_hull_meV_per_atom": 0}, "notes_on_the_results": {"notes": ["By their coarse meshes of k-points, the list's energies can be several meV off.", "The crystal's relaxation moved far from the starting structure.", "The crystal's relaxation began in space group P-1 with 10 atoms in the primitive cell, and ended within 0.03 Å of the higher symmetry of space group R-3.", "Spins are opposed in all of the Co–Co pairs at 5.43 Å and in none at 5.52 Å. The spins form alternating (001) layers, 4.4 Å apart.", "This is the lowest state found from nine collinear starts. The list's distances and energies, per Co, are from rougher runs with fewer k-points, on the structure relaxed from parallel spins. With the two compared states relaxed and with the full k-points, this state lies 3.1 meV per Co below parallel spins. The list leaves out the state without moments, which lies at +689.", "The electrons with a U may settle in several states, and this is the lowest that a search found in this cell. A run that starts from free atoms' orbitals, with high parallel spins, ends instead in a metal with moments of 2.5 μB. That lies 60 meV per atom above the lowest state that a search of the orbitals finds, with both on a starting guess that a learned potential had relaxed and DFT hadn't."]}}